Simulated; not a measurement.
{"material": "amorphous SiO₂/largely crystalline HfO₂ with an oxide layer of 50% Ca and 50% Nb, at 3.6×10¹⁴ cations/cm²", "family": "thinner and thicker dipole layers between amorphous silica and largely crystalline hafnia", "design": {"dopant": "Ca", "codopant": "Nb", "share": 50, "cations": 4}, "added_cations_1e14_per_cm2": {"Ca": 1.81, "Nb": 1.81}, "method": "Learned potentials made this structure. NEP89 quenched the two films, and PET-MAD relaxed them, and then, with every mass set to 25 u, melted the middle of the stack at 5000 K, held it at 3200 K for 4.5 ps, cooled it to 1400 K in 9 ps and then to 100 K, and relaxed it. r²SCAN at 500 eV (PAW, Γ point, dipole correction) then relaxed it for up to 12 steps, towards 0.12 eV/Å. Atoms tagged 0 stayed where the potentials put them, and those tagged 2 moved as one body. The undoped stacks' and crystalline oxides' values were calculated beforehand in the DFT code, with the same PAW files. A threshold shift is the vacuum step of a blank, which is the same stack with a layer of HfO₂, less this stack's. The blank's layer has as many cations as this one. What HSE06 adds to the blank is taken from a blank with eight. No cell was tested for whether bonds still join the silica to the hafnia.", "check_against_measurements": "At this dose the method failed its check. With La, Al and Y, mean shifts from the blank were 0.165 V off, where predicting no shift gives 0.166, though the three came out in the measured order. From the stack with no layer, which wasn't the check's zero, they were 0.05 V off. The measured values were interpolated or scaled from other doses, and the other elements and quantities are unchecked at this one. No measured shift was compared for Ca. No measured shift was compared for Nb.", "limits": "There is no silicon channel, gate metal or fixed charge, and the layer was put at the interface by hand. The potentials have no explicit long-range electrostatics. PET-MAD's energies favour large dipoles more than r²SCAN's do, so it probably exaggerates differences between layers. The slab's free faces can set its gap. The melt's height is fixed by an assumed volume for each oxide, which the added thickness mostly repeats.", "note": "This is one small glass. Its step scatters from glass to glass by 0.6 to 1.2 V, depending on the layer, so only the mean of many is a prediction. A state's shares are as the DFT code divides it among the atoms, and another division would give other shares.", "zero_of_the_shifts": "The blank only adds HfO₂ to HfO₂, which should shift nothing, yet its vacuum step lies 0.21 ± 0.05 V from that of the stack with no layer, for an unknown cause. So the zero of these shifts is unsure by about that much, and those from the blank were mostly more negative than the measured ones.", "threshold_shift_of_all_cells_V": {"mean": -0.224, "standard_error": 0.067, "cells": 128, "mean_from_the_stack_with_no_layer": -0.011}, "r2SCAN": {"vacuum_step_hafnia_less_silica_eV": -0.277, "slab_gap_eV": 2.825, "highest_filled_state_shares": {"O": 0.93, "Si": 0.0, "Hf": 0.07, "Ca": 0.0, "Nb": 0.0}, "lowest_empty_state_shares": {"O": 0.33, "Si": 0.01, "Hf": 0.03, "Ca": 0.0, "Nb": 0.63}, "threshold_shift_V": -0.895, "largest_force_left_eV_per_angstrom": 0.095, "dopants": {"Ca": {"effective_coordination_number": 4.74, "oxygen_bond_angstrom": 2.423, "share_of_its_oxygens_on_Si": 0.56, "share_of_its_oxygens_on_Hf": 0.44}, "Nb": {"effective_coordination_number": 4.27, "oxygen_bond_angstrom": 1.891, "share_of_its_oxygens_on_Si": 0.5, "share_of_its_oxygens_on_Hf": 0.4}}, "Si_O_Si_bridges": 43, "oxygens_on_one_Si": 10, "O_O_bonds": 0}, "structure_from_the_learned_potentials": {"cell_angstrom": [10.5, 10.5, 28.0], "elements": "O Si O Si O O O Si O O Si Si O O Si Si O Si O Si O O O O O O Si O O Si Si O Si O O O O O O O O O Si O Si Si Si Si O O O O O O O O Si Si O O O O Si Si O O Si O O O O Si O O Hf O Hf O O O O O O O Hf Hf O Hf O O O O O O O O O O O Hf O Hf O O O Hf Hf O Hf O Hf O O O O Hf O O O O O Hf Hf Hf O Hf O Hf O O O O O Hf Hf O Hf Hf Hf O Hf O Hf O Ca Nb O O O O Ca O Nb O O", "tags": "10011010111001110001011000111001110010000001100101111000100010110011111012112111111111122212211122222221211122212221212122211111222121122221112211111111111", "positions_angstrom": [[3.456, 0.148, 11.291], [8.084, 5.656, 6.614], [2.458, 1.23, 7.811], [1.932, 0.506, 11.729], [4.082, 6.238, 9.995], [4.621, 7.228, 5.52], [2.336, 2.98, 9.899], [8.967, 0.831, 7.199], [3.725, 6.855, 12.634], [6.725, 8.529, 10.857], [1.905, 3.395, 11.397], [7.81, 8.662, 6.816], [7.625, 8.585, 8.449], [5.642, 7.51, 14.248], [3.071, 6.31, 11.304], [6.815, 9.432, 9.538], [8.011, 5.58, 8.243], [2.859, 3.557, 5.782], [8.404, 7.239, 6.288], [8.749, 4.956, 14.059], [5.014, 1.647, 7.257], [4.428, 0.75, 13.957], [0.36, 3.372, 11.773], [6.356, 9.006, 6.184], [0.539, 3.223, 7.979], [4.599, 8.04, 7.983], [7.229, 1.472, 10.87], [9.322, 4.327, 9.956], [8.464, 6.637, 10.704], [5.016, 5.669, 5.934], [3.93, 6.607, 8.409], [9.465, 9.045, 10.75], [1.239, 7.382, 9.235], [4.752, 3.282, 12.394], [9.648, 1.973, 6.25], [4.716, 5.544, 7.511], [0.764, 0.537, 10.633], [10.43, 6.488, 8.967], [6.643, 5.344, 5.85], [5.637, 10.237, 8.773], [2.336, 6.854, 8.167], [2.965, 3.714, 7.393], [6.07, 1.26, 8.404], [8.538, 2.258, 11.267], [8.242, 8.086, 11.375], [10.417, 3.417, 6.46], [4.815, 8.59, 6.454], [0.795, 9.524, 14.331], [9.85, 0.458, 8.493], [9.763, 9.804, 14.618], [1.46, 2.487, 19.178], [2.36, 2.059, 12.27], [1.768, 7.128, 10.752], [3.967, 4.629, 5.187], [7.546, 1.38, 7.757], [0.984, 8.976, 9.058], [7.229, 7.441, 14.304], [3.644, 0.997, 6.668], [3.87, 9.921, 6.238], [9.304, 4.615, 6.23], [6.42, 1.03, 12.201], [1.226, 3.705, 5.478], [9.046, 5.821, 9.447], [9.341, 3.636, 11.382], [8.76, 9.914, 6.411], [3.258, 1.998, 5.422], [10.392, 9.995, 9.715], [8.081, 7.987, 12.972], [6.105, 2.119, 9.826], [8.657, 4.512, 12.518], [1.454, 10.136, 12.971], [2.073, 2.758, 8.345], [1.334, 7.924, 14.158], [3.276, 9.081, 20.992], [8.712, 3.206, 16.91], [9.788, 4.751, 17.66], [1.524, 7.967, 21.277], [0.043, 7.409, 16.81], [5.103, 0.062, 19.267], [3.518, 9.873, 17.405], [1.663, 0.006, 18.886], [3.052, 2.624, 17.196], [7.91, 1.302, 15.912], [4.274, 5.324, 17.485], [3.403, 1.102, 18.659], [3.224, 6.591, 18.539], [7.332, 10.13, 18.029], [10.274, 0.054, 22.38], [8.523, 4.152, 22.806], [5.022, 4.151, 22.813], [2.553, 4.799, 11.734], [8.526, 1.346, 22.755], [1.526, 9.406, 22.804], [4.858, 7.781, 18.911], [8.725, 7.632, 19.15], [1.745, 9.969, 15.54], [10.273, 9.082, 20.991], [8.523, 9.404, 22.806], [5.023, 6.594, 22.756], [3.275, 5.301, 22.382], [10.271, 1.304, 20.795], [3.276, 0.051, 22.383], [1.521, 6.596, 22.749], [6.882, 3.341, 17.679], [1.52, 1.347, 22.752], [10.444, 1.07, 18.735], [10.195, 6.524, 18.714], [10.016, 5.906, 14.372], [6.774, 0.052, 22.382], [3.276, 3.832, 20.991], [8.522, 2.716, 21.28], [10.075, 9.993, 17.474], [6.77, 3.833, 20.992], [3.276, 1.305, 20.8], [5.024, 9.403, 22.809], [1.379, 3.744, 17.494], [6.768, 6.555, 20.8], [6.075, 9.786, 15.749], [6.771, 9.083, 20.99], [1.447, 7.8, 19.076], [10.274, 6.554, 20.796], [8.522, 7.967, 21.28], [6.772, 5.301, 22.384], [1.564, 9.126, 17.38], [4.908, 2.633, 19.178], [4.911, 3.54, 17.172], [8.629, 2.094, 19.003], [5.428, 9.311, 17.755], [1.527, 4.154, 22.806], [3.275, 6.555, 20.798], [5.027, 1.346, 22.758], [8.746, 3.707, 15.029], [8.525, 6.593, 22.75], [5.979, 1.246, 15.301], [6.668, 1.432, 18.747], [10.275, 3.83, 20.991], [5.024, 7.965, 21.281], [1.526, 2.716, 21.278], [10.275, 5.302, 22.379], [7.366, 5.778, 14.262], [8.452, 9.804, 16.222], [7.725, 0.178, 10.081], [5.023, 2.715, 21.283], [6.772, 1.307, 20.798], [5.07, 5.22, 13.771], [0.96, 6.546, 15.446], [2.583, 7.389, 16.672], [1.7, 4.88, 15.769], [5.393, 3.274, 15.244], [7.961, 7.969, 15.63], [3.82, 8.684, 14.078], [5.264, 1.323, 17.107], [4.548, 1.519, 12.297], [0.006, 2.245, 17.055], [1.647, 5.267, 18.711]]}, "structure_after_r2SCAN": {"cell_angstrom": [10.5, 10.5, 28.0], "elements": "O Si O Si O O O Si O O Si Si O O Si Si O Si O Si O O O O O O Si O O Si Si O Si O O O O O O O O O Si O Si Si Si Si O O O O O O O O Si Si O O O O Si Si O O Si O O O O Si O O Hf O Hf O O O O O O O Hf Hf O Hf O O O O O O O O O O O Hf O Hf O O O Hf Hf O Hf O Hf O O O O Hf O O O O O Hf Hf Hf O Hf O Hf O O O O O Hf Hf O Hf Hf Hf O Hf O Hf O Ca Nb O O O O Ca O Nb O O", "tags": "10011010111001110001011000111001110010000001100101111000100010110011111012112111111111122212211122222221211122212221212122211111222121122221112211111111111", "positions_angstrom": [[3.575, 0.198, 11.332], [8.084, 5.656, 6.614], [2.458, 1.23, 7.811], [2.031, 0.525, 11.687], [4.095, 6.22, 9.986], [4.621, 7.228, 5.52], [2.389, 2.981, 9.884], [8.967, 0.831, 7.199], [3.837, 6.806, 12.644], [6.775, 8.581, 10.881], [1.925, 3.392, 11.375], [7.81, 8.662, 6.816], [7.625, 8.585, 8.449], [5.835, 7.515, 14.329], [3.116, 6.311, 11.324], [6.844, 9.467, 9.548], [8.011, 5.58, 8.243], [2.859, 3.557, 5.782], [8.404, 7.239, 6.288], [9.02, 5.048, 14.104], [5.014, 1.647, 7.257], [4.567, 0.842, 14.121], [0.372, 3.229, 11.665], [6.356, 9.006, 6.184], [0.539, 3.223, 7.979], [4.599, 8.04, 7.983], [7.186, 1.521, 10.876], [9.303, 4.348, 9.964], [8.476, 6.69, 10.696], [5.016, 5.669, 5.934], [3.93, 6.607, 8.409], [9.493, 9.109, 10.756], [1.249, 7.382, 9.252], [4.8, 3.347, 12.47], [9.648, 1.973, 6.25], [4.716, 5.544, 7.511], [0.87, 0.553, 10.578], [10.43, 6.488, 8.967], [6.643, 5.344, 5.85], [5.637, 10.237, 8.773], [2.336, 6.854, 8.167], [2.965, 3.714, 7.393], [6.07, 1.26, 8.404], [8.41, 2.392, 11.37], [8.292, 8.134, 11.392], [10.417, 3.417, 6.46], [4.815, 8.59, 6.454], [1.022, 9.529, 14.305], [9.85, 0.458, 8.493], [10.0, 9.792, 14.636], [1.843, 2.57, 19.151], [2.417, 2.084, 12.27], [1.82, 7.157, 10.759], [3.967, 4.629, 5.187], [7.546, 1.38, 7.757], [0.984, 8.976, 9.058], [7.429, 7.482, 14.377], [3.644, 0.997, 6.668], [3.87, 9.921, 6.238], [9.304, 4.615, 6.23], [6.394, 1.03, 12.195], [1.226, 3.705, 5.478], [9.039, 5.842, 9.455], [9.37, 3.672, 11.396], [8.76, 9.914, 6.411], [3.258, 1.998, 5.422], [10.433, 10.022, 9.715], [8.193, 8.041, 12.994], [6.098, 2.15, 9.797], [8.924, 4.673, 12.544], [1.523, 10.156, 12.905], [2.073, 2.758, 8.345], [1.591, 7.95, 14.118], [3.666, 9.158, 20.966], [9.089, 3.265, 16.891], [10.161, 4.834, 17.607], [1.914, 8.043, 21.252], [0.396, 7.52, 16.807], [5.45, 0.141, 19.236], [3.863, 9.962, 17.336], [2.035, 0.088, 18.851], [3.441, 2.716, 17.181], [8.253, 1.354, 15.938], [4.63, 5.407, 17.448], [3.774, 1.182, 18.638], [3.582, 6.669, 18.516], [7.666, 10.177, 18.04], [10.665, 0.13, 22.355], [8.913, 4.228, 22.781], [5.412, 4.227, 22.788], [2.497, 4.824, 11.712], [8.916, 1.422, 22.73], [1.916, 9.482, 22.779], [5.206, 7.862, 18.882], [9.109, 7.709, 19.125], [2.026, 9.99, 15.469], [10.664, 9.158, 20.966], [8.913, 9.48, 22.781], [5.414, 6.67, 22.731], [3.666, 5.378, 22.357], [10.661, 1.38, 20.77], [3.666, 0.127, 22.358], [1.911, 6.672, 22.724], [7.265, 3.417, 17.66], [1.91, 1.423, 22.727], [10.824, 1.16, 18.715], [10.562, 6.599, 18.69], [10.282, 5.991, 14.444], [7.164, 0.128, 22.357], [3.667, 3.908, 20.966], [8.913, 2.792, 21.255], [10.42, 10.088, 17.468], [7.16, 3.909, 20.967], [3.666, 1.381, 20.775], [5.415, 9.479, 22.784], [1.766, 3.819, 17.464], [7.159, 6.632, 20.775], [6.44, 9.866, 15.714], [7.162, 9.159, 20.965], [1.834, 7.884, 19.029], [10.664, 6.63, 20.771], [8.913, 8.043, 21.255], [7.163, 5.377, 22.359], [1.9, 9.218, 17.35], [5.29, 2.713, 19.152], [5.3, 3.624, 17.168], [9.012, 2.164, 18.963], [5.758, 9.39, 17.732], [1.917, 4.23, 22.781], [3.666, 6.631, 20.773], [5.418, 1.422, 22.733], [9.059, 3.745, 15.002], [8.916, 6.669, 22.725], [6.323, 1.319, 15.276], [7.045, 1.503, 18.724], [10.665, 3.906, 20.966], [5.414, 8.041, 21.256], [1.916, 2.792, 21.253], [10.665, 5.378, 22.354], [7.615, 5.829, 14.336], [8.751, 9.838, 16.256], [7.731, 0.238, 10.086], [5.413, 2.791, 21.258], [7.163, 1.383, 20.773], [5.289, 5.247, 13.796], [1.29, 6.602, 15.453], [2.933, 7.468, 16.59], [2.06, 4.939, 15.715], [5.751, 3.344, 15.232], [8.198, 7.996, 15.687], [3.996, 8.664, 14.241], [5.643, 1.403, 17.085], [4.561, 1.582, 12.455], [0.4, 2.326, 17.027], [2.019, 5.346, 18.683]]}, "run_times": ["melt and quench of 2 cells with the learned potential PET-MAD, 64 runs (155 atoms): 2,238 to 5,243 s each on 4 vCPUs (AMD EPYC, Intel Xeon).", "r²SCAN relaxation, 128 runs (155 atoms): 98 to 640 s each on 16 vCPUs (AMD EPYC, Intel Xeon).", "HSE06 single point, 4 runs (155 atoms): 400 to 647 s each on 16 vCPUs (AMD EPYC)."]}